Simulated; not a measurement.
{"formula": "Ga2Te2Se", "space_group": "Cc", "property": "large polarons", "method": {"name": "r²SCAN+rVV10, by Fröhlich's model and Feynman's solution of it, from the band masses, the Born charges and the vibrations at Γ, with the response to a field in r²SCAN", "program": "dft", "known_error": "In our tests on six simple semiconductors and halides, the electrons' coupling lay within 20% of the value that follows from measurements in five (listed by Devreese, arXiv:cond-mat/0004497) and was half of it in CuCl (whose measured phonon we took from memory), and holes, edges of d or f bands and compounds of Pb, Bi or Po weren't tested."}, "notes": ["Spin–orbit coupling is left out. Where an edge is made of the levels of Te or Se, other than s levels, it can change that carrier's mass severalfold, and the other values change with the mass.", "Masses are in electron masses, at the polar phonons' energy from each band edge, and α is the Fröhlich coupling. The model leaves out short-range forces, which can trap a carrier whatever its α.", "Here k is in the reciprocal vectors of the cell that is given.", "The remaining notes are on the crystal's structure and ground state.", "Without spin–orbit coupling, a narrow gap in r²SCAN+rVV10 of a compound of Sb, Te, Hg or Tl can be too wide as well as too narrow."], "caution": "Some of these results are doubtful; see the notes after them.", "structure": {"cell": {"a": 12.217, "b": 7.265, "c": 7.649, "beta": 120.12}, "sites": [["Ga", "4a", 0, 0.0576, 0], ["Ga", "4a", 0.1741, 0.4068, 0.5036], ["Te", "4a", 0.0266, 0.4117, 0.1082], ["Te", "4a", 0.2167, 0.0955, 0.6778], ["Se", "4a", 0.3695, 0.4128, 0.1265]], "relaxed_in": "r²SCAN+rVV10", "starting_structure": "a calculated one from the Open Quantum Materials Database"}, "values": {"electron_frohlich_coupling": 0.366, "electron_polaron_binding_meV": 7.6, "electron_polaron_mass_m_e": 0.18, "hole_frohlich_coupling": 0.767, "hole_polaron_binding_meV": 16, "hole_polaron_mass_m_e": 0.86, "mean_longitudinal_polar_phonon_meV": 21}, "ground_state": {"method": "r²SCAN+rVV10", "program": "dft", "energy_above_hull_meV_per_atom": 30, "magnetic_order": "none"}, "notes_on_the_results": {"notes": ["ε∞ is 8.64 and ε₀ is 11.9, and 1/ε∞ − 1/ε₀, as a mean over directions, is 0.0318. The longitudinal polar modes that screen most lie between 6 and 32 meV. One mean stands for them only roughly.", "Electrons, at Γ: the conductivity mass is 0.17, and α uses ⟨√m⟩² = 0.18. Summed over the polar modes, α is 0.37, and with a mean phonon of 21 meV the length √(ħ/2mω) is 31.6 Å. The polaron is bound by 7.6 meV, and its mass is 0.18. Another valley at a point near k = (0.93, 0.35, −0.27), 0.13 eV further from the gap, is left out.", "Holes, at a point near k = (0, 0.22, 0): the conductivity mass is 0.73, and α uses ⟨√m⟩² = 0.85. Summed over the polar modes, α is 0.77, and with a mean phonon of 21 meV the length √(ħ/2mω) is 14.6 Å. The polaron is bound by 16.3 meV, and its mass is 0.86. With the band's anisotropy, the coupling adds to the polaron's mass, to first order, as α = 0.96 would in a round band. By direction and band, the masses run from about 0.37 to 2.1 or more, so one mass stands for them only roughly. At Γ the valence bands are within 0.03 eV of this edge, which a parabola with that conductivity mass wouldn't be, so the holes' values are rough.", "Each band within 0.12 eV of an edge is calculated out to 0.4 Å⁻¹ from it, and interpolated smoothly between the calculated directions. The conductivity mass is from the carriers' mean squared speed in those bands, by Boltzmann's weights. Their kT is set to two fifths of the phonons' energy, so that a parabolic band's current would be carried at that energy.", "For the coupling and the range of masses, a band is taken as a parabola in each direction, which understates α and the polaron's mass where it flattens further out. Where it doesn't reach the phonons' energy, the parabola is fitted where it comes nearest to that, and is rough. In the coupling, a split-off band counts by its Boltzmann factor at 300 K, or is left out if it's over 0.04 eV away and flat in some direction. A polaron's mass is the conductivity mass times the factor that Feynman's whole solution gives for the ellipsoid that best fits its band.", "With so narrow a calculated gap, ε∞ and a light band's mass can be far off, and the polarons' values with them.", "The remaining notes are on the crystal's structure and ground state.", "Another structure of this formula, one from OQMD in space group Cc too but with its atoms arranged differently, lies 15 meV per atom below the crystal."]}, "run_times": {"this_property": ["r²SCAN+rVV10 finite-difference Γ-point phonons with their ground state (10 atoms, 84 k-points): 3.5 min on 16 vCPUs (Intel Xeon).", "r²SCAN DFPT permittivity and Born charges with their ground state (10 atoms, 84 k-points, 288-point k-mesh for the density and further k-points of its own for the field's response): 3.4 min on 16 vCPUs (AMD EPYC).", "r²SCAN+rVV10 single point with band energies, 2 runs (10 atoms, 36 k-points): 19 s (bands at 196 k-points) and 28 s (bands at 105 k-points) on 16 vCPUs (Intel Xeon).", "r²SCAN+rVV10 single point with band energies, 3 runs (10 atoms, 36 k-points, bands at 15 k-points): 26 to 28 s each on 4 vCPUs (Intel Xeon), summing to 80 s.", "Together these used 2.1 vCPU-hours."]}}